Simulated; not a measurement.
{"formula": "SrAl2O(BO3)2", "space_group": "R32", "property": "piezoelectric response", "method": {"name": "r²SCAN, from the Berry phases and stresses of strained cells, the Born charges and the vibrations at Γ, at 0 K", "program": "dft", "known_error": "In our tests of r²SCAN on three crystals like wurtzite, d₃₃ was 2 to 20% from the measured one, and a soft crystal's coefficients, or those whose electrons' and atoms' parts largely cancel, can be much further off."}, "notes": ["The coefficients are the independent ones of one domain, in Voigt's notation, with x along a and y in the plane of a and b. e is for a held strain, and d for a free crystal. Both change sign in the inverted crystal.", "The remaining notes are on the crystal's structure and ground state.", "The gap in r²SCAN is typically 20 to 30% too narrow, by our tests."], "caution": "Some of these results are doubtful; see the notes after them.", "values": {"largest_longitudinal_e_C_per_m2": 0.39, "largest_longitudinal_d_pC_per_N": 3.6, "largest_shear_d_pC_per_N": 10.5, "size_of_hydrostatic_d_pC_per_N": 0.0, "largest_longitudinal_g_mV_m_per_N": 64.9, "largest_thickness_coupling_k2_percent": 1.5, "largest_shear_thickness_coupling_k2_percent": 4.6, "largest_clamped_film_e31f_C_per_m2": 0.52, "largest_harvesting_figure_GPa": 5.2, "e_C_per_m2": {"e11": 0.39, "e14": -0.05}, "d_pC_per_N": {"d11": 3.6, "d14": -9.3}, "elastic_constants_GPa": {"C11": 189, "C12": 61.7, "C13": 67.2, "C33": 151, "C44": 11.3, "C14": 7.4}}, "structure": {"cell": {"a": 4.903, "c": 24.115}, "sites": [["Sr", "3a", 0, 0, 0], ["Al", "6c", 0, 0, 0.4304], ["B", "6c", 0, 0, 0.2651], ["O", "3b", 0, 0, 0.5], ["O", "18f", 0.0293, 0.4211, 0.9342]], "relaxed_in": "r²SCAN", "starting_structure": "a calculated one from the Open Quantum Materials Database"}, "ground_state": {"method": "r²SCAN", "program": "dft", "energy_above_hull_meV_per_atom": 23, "magnetic_order": "none"}, "notes_on_the_results": {"notes": ["The longitudinal e is largest in size along a, at +0.39 C/m². Of that, −0.25 comes from the electrons with the atoms held, and +0.64 from the atoms' shifts.", "A plate's most nearly longitudinal thickness vibration has a coupling k² of up to 1.5%, with the plate's normal along a. Along it, the static permittivity with the cell held is 5.8, and the stiffness against stretching is 189 GPa. A shear thickness vibration's k² is up to 4.6%, with the normal along (x, y, z) = (0.00, −0.96, 0.28). Its motion is along (x, y, z) = (1.00, 0.00, 0.00), with an e of 0.37 C/m² in size and a stiffness at zero field of 55.7 GPa. The static permittivity along that normal is 5.7.", "In a film that its substrate holds in the plane, the transverse coefficient e₃₁,f, which is the charge on its faces for a stretch in the plane, is up to 0.52 C/m² in size, with the film's normal along a. With that normal, e₃₁,f is −0.52 C/m² for a stretch along (x, y, z) = (0.00, 0.99, 0.17), against −0.13 for one across that. Of the −0.52, +0.33 comes from the electrons with the atoms held, and −0.85 from the atoms' shifts. The harvesting figure e₃₁,f²/ε is up to 5.2 GPa, with the normal along a, where the film's relative permittivity is 5.9.", "In size, the largest longitudinal d is 3.6 pC/N, along a. The largest voltage coefficient g of a plate with electrodes on its faces, which is d over the free crystal's permittivity, both along its normal, is 64.9 mV m/N, along a. The largest shear coefficient of any cut is 10.5 pC/N in size, with the field along (x, y, z) = (0.00, 0.95, 0.32), and the shear in the plane normal to the field. The crystal isn't polar, so an equal pressure on all sides gives no polarisation.", "The lowest vibration at Γ, at 27 cm⁻¹, is too near zero to tell whether the crystal would distort."]}, "run_times": {"this_property": ["r²SCAN DFPT Γ-point phonons, permittivity and Born charges with their ground state (12 atoms, 64 k-points, further k-points of its own for the field's response): 22 s on 16 vCPUs (Intel Xeon).", "r²SCAN single point with Berry-phase polarisation, 5 runs (12 atoms, 5×5×5 k-mesh): 11 to 17 s each on 4 vCPUs (Intel Xeon), summing to 76 s.", "Together these used 11 vCPU-minutes."]}}